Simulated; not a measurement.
{"formula": "CsWBr6", "space_group": "R3m", "property": "magnetic ordering temperature, exchange couplings and magnons", "method": {"name": "r²SCAN+U+rVV10 (U = 3 eV on W) fit to collinear orders' energies, with a classical Monte Carlo", "program": "The DFT code and UppASD 6.0.2", "known_error": "On oxides and fluorides with a U it was mostly too low, and came within a quarter of the measured ordering temperature for 7 of 9 in our first test but only 1 of 11 in a second, where it gave 0.1 to 2 times the measured one, and it was far too high for a ferromagnetic iodide."}, "notes": ["The couplings are from the energies of collinear orders, with the relaxed crystal held. 10 runs were made, in cells of up to 32 atoms. The k-meshes have 9 to 25 points.", "The Curie–Weiss temperature is much rougher than an ordering temperature, and can have the wrong sign where couplings compete.", "A coupling's neighbours are the number of such pairs that an atom of its first site has, on average.", "With the same couplings, quantum spins S would have mean-field and Curie–Weiss temperatures (S + 1)/S times as large as these classical ones.", "With a U the couplings and magnons may still be too strong. Classical spins order too low, which can hide that in the temperature.", "The values leave out spin–orbit coupling.", "The remaining notes are on the crystal's structure and ground state.", "The magnetic orders were compared without spin–orbit coupling, which is strong on W, and can change which is lowest.", "r²SCAN+U+rVV10 can choose the wrong magnetic order, or give one to a crystal that really has none.", "With a U, an order of the d orbitals can distort a crystal far more than it really does."], "caution": "The crystal's structure or ground state is in some doubt; see the notes after the results.", "values": {"curie_temperature_K": 12, "mean_field_temperature_K": 16, "curie_weiss_temperature_K": 16, "model_keeps_the_order": true, "magnon_bandwidth_meV": 13, "spin_wave_stiffness_meV_Å2": 69, "exchange_stiffness_pJ_per_m": 0.09, "mean_spins_with_what_they_induce_μB": {"W": 1.0}, "chief_couplings": [{"pair": "W–W", "distance_Å": 7.44, "neighbours": 6, "J_meV": 0.53}, {"pair": "W–W", "distance_Å": 7.46, "neighbours": 6, "J_meV": 0.14}]}, "structure": {"cell": {"a": 7.462, "c": 18.19}, "sites": [["Cs", "3a", 0, 0, 0], ["W", "3a", 0, 0, 0.2493], ["Br", "9b", 0.1587, 0.8413, 0.3286], ["Br", "9b", 0.1742, 0.8258, 0.8375]], "relaxed_in": "r²SCAN+U+rVV10 (U = 3 eV on W)", "starting_structure": "a calculated one, made by putting other elements into a structure from the Materials Project or the Crystallography Open Database and relaxing it with the learned potential PET-OMat"}, "ground_state": {"method": "r²SCAN+U+rVV10", "program": "dft", "energy_above_hull_meV_per_atom": 40, "magnetic_order": "ferromagnetic"}, "notes_on_the_results": {"notes": ["They are fitted to E = −Σ J e·e over pairs of unit vectors, so a positive J favours parallel spins. There are 2 couplings, out to 7.5 Å, which take in those of longer bonds. The fit misses the energies by 0.02 meV per spin, where those energies span 3.2 meV per spin.", "All of one atom's couplings add up to: W +4.02 meV.", "In the model this order is stable against every small turn, so no spiral, canting or other order lies lower.", "The magnons are from linear spin-wave theory without anisotropy. Their stiffness is the geometric mean of three principal values that run from 53 to 120 meV Å².", "The remaining notes are on the crystal's structure and ground state.", "The crystal's structure is within 0.1 Å of space group F-43m.", "The crystal's relaxation began in space group F-43m with 8 atoms in the primitive cell, and didn't keep that symmetry.", "Another structure of this formula, one built by analogy with a form of CsWCl₆, in space group C2/c, lies 37 meV per atom below the crystal.", "The gap in r²SCAN+U+rVV10 may be too narrow, but a U on Mo or W can also open a gap in a crystal that is really a metal."]}, "run_times": {"this_property": ["r²SCAN+U+rVV10 single point, 8 runs (spin-polarised): from 7 s (16 atoms, 18 k-points) to 46 s (32 atoms, 9 k-points) on 16 vCPUs, summing to 3.0 min.", "r²SCAN+U+rVV10 single point, 2 runs (16 atoms, 25 k-points, spin-polarised): 13 to 14 s each on 4 vCPUs (AMD EPYC).", "UppASD, classical Heisenberg Monte Carlo temperature scan with the model's ground state and spin waves (1 spin and 6 couplings per cell, supercells of some thousands of spins): 25 s on 16 vCPUs (AMD EPYC).", "Together these used 56 vCPU-minutes."]}}